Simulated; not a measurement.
{"material": "amorphous SiO₂/largely crystalline HfO₂ with an oxide layer of 75% Tc and 25% Nb", "family": "dipole layers between amorphous silica and largely crystalline hafnia", "design": {"dopant": "Nb", "codopant": "Tc", "share": 75}, "added_cations_1e14_per_cm2": {"Nb": 1.81, "Tc": 5.44}, "method": "Learned potentials made this structure. NEP89 quenched the two films, and PET-MAD relaxed them, and then, with every mass set to 25 u, melted the middle of the stack at 5000 K, held it at 3200 K for 4.5 ps, cooled it to 1400 K in 9 ps and then to 100 K, and relaxed it. r²SCAN at 500 eV (PAW, Γ point, dipole correction) then relaxed it for up to 12 steps, towards 0.12 eV/Å. Atoms tagged 0 stayed where the potentials put them, and those tagged 2 moved as one body. The undoped stacks' and crystalline oxides' values were calculated beforehand in the DFT code, with the same PAW files. A threshold shift is the vacuum step of a blank, which is the same stack with a layer of HfO₂, less this stack's. In trials with Tc alone, no chain of bonds joined the silica to the hafnia in 8 of 11 cells. The shift of such a cell is that of two separate faces with the oxide between them, and not of a bonded gate stack.", "check_against_measurements": "This method missed its check: for six elements, differences between mean shifts were 0.32 V off, where 0.25 was allowed and predicting no change gives 0.44. That supports a large change's direction, and not its size. The other quantities are unchecked. No measured shift was compared for Nb. No measured shift was compared for Tc.", "limits": "There is no silicon channel, gate metal or fixed charge, and the layer was put at the interface by hand. The potentials have no explicit long-range electrostatics. PET-MAD's energies favour large dipoles more than r²SCAN's do, so it probably exaggerates differences between layers. The slab's free faces can set its gap. The melt's height is fixed by an assumed volume for each oxide, which the added thickness mostly repeats.", "note": "This is one small glass. Its step scatters from glass to glass by 0.6 to 1.2 V, depending on the layer, so only the mean of many is a prediction. A state's shares are as the DFT code divides it among the atoms, and another division would give other shares.", "zero_of_the_shifts": "The blank only adds HfO₂ to HfO₂, which should shift nothing, yet its vacuum step lies 0.26 ± 0.05 V from that of the stack with no layer, for an unknown cause. So the zero of these shifts is unsure by about that much, and those from the blank were mostly more negative than the measured ones.", "r2SCAN": {"vacuum_step_hafnia_less_silica_eV": -0.997, "slab_gap_eV": 1.031, "highest_filled_state_shares": {"O": 0.96, "Si": 0.0, "Hf": 0.04, "Tc": 0.0, "Nb": 0.0}, "lowest_empty_state_shares": {"O": 0.47, "Si": 0.0, "Hf": 0.03, "Tc": 0.49, "Nb": 0.0}, "threshold_shift_V": -0.927, "largest_force_left_eV_per_angstrom": 0.115, "dopants": {"Nb": {"effective_coordination_number": 4.33, "oxygen_bond_angstrom": 1.889, "share_of_its_oxygens_on_Si": 0.0, "share_of_its_oxygens_on_Hf": 0.78}, "Tc": {"effective_coordination_number": 3.92, "oxygen_bond_angstrom": 1.725, "share_of_its_oxygens_on_Si": 0.08, "share_of_its_oxygens_on_Hf": 0.44}}, "Si_O_Si_bridges": 47, "oxygens_on_one_Si": 2, "O_O_bonds": 0}, "structure_from_the_learned_potentials": {"cell_angstrom": [10.5, 10.5, 32.0], "elements": "O O O O O Si O Si O O O O Si O Si O Si O Si O O O O Si O Si Si Si O Si O O O Si O Si Si O Si Si O O Si O O Si O Si O O O O O O O Si Si O O O O Si O O O O O O Si O O Si O O O O Hf O Hf Hf Hf Hf O O O O O O O Hf O O O O O O Hf O Hf Hf O O O O O O Hf O O O O Hf O Hf O O O Hf O Hf O O O O Hf O O O O O Hf Hf Hf O O Hf Hf O O Hf O Hf Hf Hf O O Tc O O Tc O O Tc O O Tc Nb O Tc O O O Tc O O O O O O O O O Nb O O O O O", "tags": "1110100010101001100111111110100100011111110100100011001110100000010000101121112222212122212111212212111121221121212122222211221222121111121121121111111111111111111111111111111111", "positions_angstrom": [[3.888, 1.989, 10.195], [2.456, 7.814, 10.061], [6.061, 5.461, 11.268], [7.817, 4.798, 8.075], [0.255, 4.317, 12.175], [1.522, 1.25, 6.324], [5.402, 3.393, 7.818], [4.64, 0.647, 6.455], [6.149, 9.914, 13.046], [2.52, 8.545, 5.504], [4.024, 4.658, 9.846], [1.077, 5.396, 6.805], [4.324, 0.591, 9.494], [9.558, 6.74, 8.036], [8.636, 4.002, 6.919], [9.519, 0.94, 9.369], [3.652, 7.614, 11.139], [3.071, 0.876, 6.21], [10.462, 2.067, 8.678], [3.809, 8.843, 12.191], [10.436, 9.656, 11.225], [7.44, 6.855, 9.432], [4.061, 0.989, 12.66], [9.785, 5.575, 11.869], [9.945, 1.728, 11.835], [10.244, 8.617, 12.466], [4.797, 10.14, 12.171], [1.106, 8.886, 6.222], [8.553, 5.53, 12.921], [4.436, 5.568, 5.823], [0.708, 10.421, 5.761], [0.598, 2.97, 9.873], [4.964, 9.688, 5.822], [10.241, 6.297, 6.617], [1.336, 2.779, 5.719], [7.459, 9.342, 12.285], [4.507, 4.966, 11.36], [7.962, 10.482, 11.237], [3.563, 2.255, 11.782], [9.472, 0.456, 10.919], [3.562, 6.183, 11.901], [9.326, 5.288, 10.336], [2.011, 4.146, 6.351], [8.778, 8.944, 13.118], [1.316, 8.785, 7.848], [4.153, 4.334, 8.303], [1.99, 2.411, 12.045], [5.995, 3.208, 6.294], [0.04, 7.7, 5.839], [4.352, 5.691, 7.444], [10.412, 7.069, 11.986], [7.031, 7.907, 11.713], [7.597, 3.036, 6.188], [9.241, 5.176, 5.949], [2.958, 10.242, 9.347], [0.559, 2.874, 11.49], [6.398, 6.932, 10.626], [9.753, 3.099, 7.66], [4.976, 7.544, 10.186], [5.626, 4.54, 5.429], [3.855, 8.33, 7.743], [4.02, 8.399, 6.113], [4.667, 7.1, 5.377], [5.421, 1.825, 5.69], [1.115, 1.322, 7.869], [5.258, 10.364, 10.608], [2.792, 3.655, 7.704], [5.012, 0.698, 8.04], [2.661, 8.774, 8.765], [3.067, 4.83, 5.309], [4.326, 3.619, 12.218], [8.626, 5.834, 9.005], [2.356, 0.293, 23.088], [3.38, 6.219, 17.678], [2.289, 1.897, 26.69], [9.875, 9.562, 19.504], [4.188, 9.612, 22.528], [6.018, 8.5, 22.854], [7.539, 8.295, 26.263], [2.287, 5.708, 25.168], [0.538, 8.296, 26.265], [0.539, 3.044, 26.265], [7.539, 6.822, 24.875], [4.401, 8.711, 18.229], [0.538, 9.546, 24.68], [1.309, 8.578, 21.458], [0.539, 1.573, 24.875], [5.789, 7.15, 26.689], [0.539, 4.296, 24.682], [7.97, 9.346, 22.59], [9.286, 9.589, 26.636], [5.692, 6.64, 19.625], [5.336, 5.509, 22.872], [4.687, 10.233, 15.926], [9.287, 1.897, 26.689], [5.994, 4.523, 17.983], [4.039, 8.295, 26.266], [7.537, 1.572, 24.875], [5.946, 1.472, 21.308], [5.788, 5.708, 25.167], [4.144, 7.98, 21.296], [5.988, 7.824, 16.114], [2.032, 8.028, 18.985], [2.007, 2.907, 22.064], [2.288, 7.148, 26.691], [9.416, 8.046, 22.803], [5.787, 0.459, 25.164], [9.288, 7.148, 26.69], [7.374, 0.043, 20.866], [2.134, 5.814, 23.033], [4.036, 4.294, 24.684], [2.777, 2.056, 20.321], [7.538, 9.546, 24.679], [3.583, 4.488, 22.388], [4.036, 9.545, 24.682], [9.613, 2.865, 23.139], [2.286, 9.59, 26.639], [2.287, 0.46, 25.166], [0.538, 6.823, 24.876], [9.288, 0.46, 25.164], [5.788, 1.899, 26.69], [5.787, 4.34, 26.641], [9.406, 0.35, 22.97], [7.513, 5.343, 20.977], [7.538, 3.044, 26.265], [4.038, 1.572, 24.876], [5.7, 0.497, 23.022], [4.038, 6.821, 24.879], [7.536, 4.295, 24.682], [2.285, 4.339, 26.642], [6.046, 6.892, 21.63], [9.288, 5.709, 25.166], [0.191, 4.574, 19.209], [0.417, 8.611, 17.181], [6.694, 2.096, 19.287], [0.442, 6.872, 22.328], [7.477, 5.7, 18.99], [9.288, 4.338, 26.638], [1.542, 3.138, 19.241], [3.735, 6.909, 19.553], [5.789, 9.59, 26.638], [0.681, 1.388, 22.661], [7.955, 9.138, 19.324], [4.038, 3.044, 26.266], [9.438, 10.039, 15.533], [4.471, 2.946, 21.242], [5.476, 9.175, 16.963], [7.632, 8.049, 20.936], [0.277, 6.003, 20.58], [5.717, 2.805, 18.04], [1.766, 7.419, 15.443], [0.729, 8.966, 13.715], [10.464, 8.724, 15.444], [10.41, 1.524, 17.276], [7.949, 4.896, 15.709], [1.534, 1.152, 17.052], [1.14, 9.498, 19.88], [8.126, 7.427, 18.37], [7.356, 4.799, 14.134], [4.112, 2.401, 18.515], [1.168, 0.751, 20.806], [9.484, 7.394, 15.239], [8.612, 3.935, 22.184], [6.056, 2.16, 16.539], [3.321, 5.347, 20.631], [9.322, 5.434, 22.942], [5.893, 5.622, 14.088], [4.203, 0.387, 20.886], [1.623, 10.49, 15.803], [7.09, 3.182, 13.769], [7.119, 3.0, 22.192], [0.624, 5.581, 17.53], [1.76, 6.969, 17.176], [8.861, 4.416, 18.536], [2.203, 0.391, 18.602], [6.84, 9.981, 17.809], [9.496, 3.52, 20.773], [2.347, 2.504, 16.494]]}, "structure_after_r2SCAN": {"cell_angstrom": [10.5, 10.5, 32.0], "elements": "O O O O O Si O Si O O O O Si O Si O Si O Si O O O O Si O Si Si Si O Si O O O Si O Si Si O Si Si O O Si O O Si O Si O O O O O O O Si Si O O O O Si O O O O O O Si O O Si O O O O Hf O Hf Hf Hf Hf O O O O O O O Hf O O O O O O Hf O Hf Hf O O O O O O Hf O O O O Hf O Hf O O O Hf O Hf O O O O Hf O O O O O Hf Hf Hf O O Hf Hf O O Hf O Hf Hf Hf O O Tc O O Tc O O Tc O O Tc Nb O Tc O O O Tc O O O O O O O O O Nb O O O O O", "tags": "1110100010101001100111111110100100011111110100100011001110100000010000101121112222212122212111212212111121221121212122222211221222121111121121121111111111111111111111111111111111", "positions_angstrom": [[3.936, 1.986, 10.201], [2.506, 7.814, 10.067], [6.084, 5.481, 11.333], [7.817, 4.798, 8.075], [0.352, 4.345, 12.138], [1.522, 1.25, 6.324], [5.402, 3.393, 7.818], [4.64, 0.647, 6.455], [6.22, 9.878, 13.059], [2.52, 8.545, 5.504], [4.061, 4.674, 9.847], [1.077, 5.396, 6.805], [4.351, 0.581, 9.503], [9.558, 6.74, 8.036], [8.636, 4.002, 6.919], [9.573, 0.923, 9.422], [3.694, 7.639, 11.162], [3.071, 0.876, 6.21], [10.462, 2.067, 8.678], [3.858, 8.871, 12.207], [10.548, 9.692, 11.359], [7.455, 6.848, 9.465], [4.153, 1.001, 12.665], [9.84, 5.566, 11.825], [9.997, 1.765, 11.862], [10.35, 8.593, 12.558], [4.88, 10.144, 12.173], [1.106, 8.886, 6.222], [8.6, 5.462, 12.879], [4.436, 5.568, 5.823], [0.708, 10.421, 5.761], [0.628, 2.971, 9.859], [4.964, 9.688, 5.822], [10.241, 6.297, 6.617], [1.336, 2.779, 5.719], [7.58, 9.308, 12.382], [4.53, 4.982, 11.366], [8.066, 10.445, 11.325], [3.622, 2.254, 11.787], [9.559, 0.455, 10.985], [3.589, 6.2, 11.909], [9.347, 5.257, 10.311], [2.011, 4.146, 6.351], [8.902, 8.95, 13.256], [1.316, 8.785, 7.848], [4.153, 4.334, 8.303], [2.045, 2.393, 12.033], [5.995, 3.208, 6.294], [0.04, 7.7, 5.839], [4.352, 5.691, 7.444], [10.401, 7.073, 11.953], [7.181, 7.872, 11.781], [7.597, 3.036, 6.188], [9.241, 5.176, 5.949], [2.98, 10.237, 9.358], [0.622, 2.883, 11.476], [6.459, 6.947, 10.696], [9.753, 3.099, 7.66], [5.051, 7.589, 10.258], [5.626, 4.54, 5.429], [3.855, 8.33, 7.743], [4.02, 8.399, 6.113], [4.667, 7.1, 5.377], [5.421, 1.825, 5.69], [1.115, 1.322, 7.869], [5.312, 10.365, 10.603], [2.792, 3.655, 7.704], [5.012, 0.698, 8.04], [2.661, 8.774, 8.765], [3.067, 4.83, 5.309], [4.359, 3.632, 12.22], [8.626, 5.834, 9.005], [3.33, 0.075, 23.228], [4.342, 6.309, 17.668], [3.257, 1.66, 26.834], [10.821, 9.331, 19.703], [5.132, 9.426, 22.67], [6.96, 8.307, 22.994], [8.507, 8.058, 26.407], [3.256, 5.472, 25.312], [1.507, 8.059, 26.41], [1.507, 2.808, 26.409], [8.507, 6.585, 25.019], [5.448, 8.637, 18.596], [1.506, 9.31, 24.825], [2.293, 8.352, 21.626], [1.508, 1.336, 25.02], [6.758, 6.913, 26.833], [1.507, 4.059, 24.827], [8.924, 9.148, 22.735], [10.255, 9.352, 26.78], [6.591, 6.415, 19.772], [6.282, 5.312, 22.988], [5.42, 10.346, 16.412], [10.256, 1.66, 26.833], [6.917, 4.371, 18.144], [5.008, 8.058, 26.41], [8.506, 1.335, 25.019], [6.894, 1.291, 21.469], [6.756, 5.471, 25.311], [5.086, 7.809, 21.411], [6.74, 7.951, 16.204], [2.922, 7.895, 19.048], [2.988, 2.697, 22.209], [3.256, 6.911, 26.836], [10.36, 7.843, 22.93], [6.756, 0.222, 25.309], [10.257, 6.911, 26.835], [8.31, -0.133, 21.01], [3.098, 5.604, 23.173], [5.005, 4.058, 24.828], [3.733, 1.869, 20.444], [8.506, 9.309, 24.823], [4.539, 4.302, 22.494], [5.005, 9.308, 24.826], [10.598, 2.689, 23.205], [3.254, 9.353, 26.784], [3.256, 0.223, 25.31], [1.507, 6.586, 25.02], [10.257, 0.223, 25.308], [6.756, 1.662, 26.834], [6.756, 4.103, 26.786], [10.371, 0.147, 23.108], [8.495, 5.158, 21.119], [8.506, 2.807, 26.41], [5.007, 1.336, 25.02], [6.647, 0.304, 23.164], [5.006, 6.584, 25.023], [8.504, 4.059, 24.826], [3.254, 4.102, 26.786], [6.963, 6.72, 21.766], [10.257, 5.472, 25.31], [1.161, 4.414, 19.348], [1.069, 8.231, 17.3], [7.678, 1.996, 19.478], [1.401, 6.666, 22.501], [8.397, 5.57, 19.129], [10.256, 4.101, 26.783], [2.493, 2.959, 19.395], [4.647, 6.749, 19.648], [6.757, 9.353, 26.783], [1.655, 1.186, 22.819], [8.89, 8.993, 19.47], [5.007, 2.807, 26.411], [10.134, 9.761, 15.742], [5.433, 2.774, 21.334], [6.342, 9.208, 17.237], [8.561, 7.865, 21.053], [1.24, 5.816, 20.739], [6.698, 2.649, 18.211], [2.348, 7.291, 15.44], [0.985, 8.694, 13.714], [11.051, 8.37, 15.553], [11.324, 1.341, 17.43], [8.279, 4.579, 15.603], [2.418, 0.883, 17.153], [2.087, 9.301, 20.07], [8.936, 7.317, 18.459], [7.507, 4.627, 14.107], [5.084, 2.202, 18.62], [2.136, 0.556, 20.961], [9.956, 7.126, 15.376], [9.561, 3.753, 22.284], [7.112, 2.015, 16.731], [4.243, 5.179, 20.733], [10.263, 5.236, 23.091], [6.063, 5.47, 14.278], [5.162, 0.208, 21.022], [2.402, 10.156, 15.969], [7.18, 3.055, 13.618], [8.076, 2.802, 22.35], [1.7, 5.39, 17.685], [2.625, 6.88, 17.212], [9.831, 4.356, 18.635], [3.104, 0.185, 18.724], [7.796, 9.951, 17.973], [10.378, 3.348, 20.835], [3.28, 2.184, 16.549]]}, "run_times": ["melt and quench of 2 cells with the learned potential PET-MAD, 64 runs (178 atoms): 2,289 to 5,426 s each on 4 vCPUs (AMD EPYC, Intel Xeon).", "r²SCAN relaxation, 127 runs (178 atoms): 216 to 880 s each on 16 vCPUs (AMD EPYC, Intel Xeon).", "HSE06 single point, 4 runs (178 atoms): 954 to 1,669 s each on 16 vCPUs (AMD EPYC, Intel Xeon)."]}